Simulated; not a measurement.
{"material": "amorphous Si₄₇Te₅₃", "family": "infrared chalcogenide glasses", "design": {"base": "Te", "second": "Si", "second_percent": 47, "third": null, "third_percent": 0, "fourth": null, "fourth_percent": 0}, "nominal_atomic_percent": {"Si": 47.0, "Te": 53.0}, "method": "One cell of this glass, which learned potentials quenched from the melt and DFT then relaxed. One cell's values scatter about the glass's. The melts were cooled under a load, which was chosen to bring six trial glasses near their measured densities. So fast a quench leaves more disorder than a real glass has, and the composition may really crystallise or unmix. VASP then calculated the cells in r²SCAN+rVV10 at one k-point, without spin. A learned potential proposes how the ions follow a strain or a field, and directions in which it slides are pinned. That can leave one cell's modulus a fifth too high. The moduli are Voigt's averages, an upper bound. Neighbours are counted within 0.4 Å of the sum of their covalent radii but not across four-membered rings, and their means are over the atoms. The mean bond length averages each kind of bond's median. The formation energy is from the elements' crystals and molecules, with no correction. The electrons' responses are plain r²SCAN's. The spectrum is of independent electrons on a finer mesh, with the empty bands raised by HSE06's shift. Tauc's line is fitted where α is 100,000 to 400,000 per cm. The index is at 1550 nm, from that spectrum alone. The index leaves out the defects' absorption, below the Tauc gap or under 0.25 eV in r²SCAN. A nearly gapless cell's index can be a fifth from the others'.", "check_against_measurements": {"summary": "Against measurements on chalcogenide films and glasses, this method's mean error, and its root-mean-square error in a change, were: density 3% low and 4% (32 cases, and 1 with no value); Young's modulus 14% low and 20% (32 cases); index 7% high and 11% (18 cases); dielectric constant κ 4% high and 24% (8 cases, and 2 with no value); Tauc gap 22% low and 29% (27 cases). Over amorphous materials of all sorts, they were 1% high and 2% for 50 bond lengths, and 1% high and 13% for 53 coordination numbers. Between like materials the Tauc gap did no better than predicting no change. There were too few cases to judge dielectric constant κ. No formation energy or thermal conductivity was compared.", "properties": {"density": {"bar": "met", "least_change_taken_as_resolved": "10%"}, "Young's modulus": {"bar": "missed, with an error in a change of 20%, against a bar of 13% and 44% for predicting no change", "least_change_taken_as_resolved": "22%"}, "refractive index": {"bar": "missed, with an error in a change of 11%, against a bar of 3.5% and 22% for predicting no change", "least_change_taken_as_resolved": "13%"}, "mean bond length": {"bar": "missed, with an error in a change of 2.7% among films, against a bar of 2% and 22% for predicting no change", "least_change_taken_as_resolved": "4%"}, "mean coordination number": {"bar": "missed, with an error in a change of 13% (15% among films), against a bar of 10% and 69% for predicting no change", "least_change_taken_as_resolved": "17%"}}, "failed": {"Tauc gap, between like materials": "an error in a change of 29%, against a bar of 9% and 24% for predicting no change"}}, "atoms_in_the_cell": {"Si": 47, "Te": 53}, "density_g_per_cm3": 4.192, "youngs_modulus_gpa": 30.315, "mean_coordination": 2.94, "mean_bond_length_angstrom": 2.494, "formation_energy_ev_per_atom": 0.058, "static_dielectric_constant": 12.016, "refractive_index": 3.248, "tauc_gap_ev": 1.063, "bulk_modulus_gpa": 21.547, "shear_modulus_gpa": 11.977, "electronic_dielectric_constant": 9.658, "hse06_gap_between_levels_at_gamma_ev": 1.155, "failures": [], "structure_from_the_learned_potential": {"cubic_cell_side_angstrom": 14.719, "positions_angstrom": {"Si": [[7.092, 5.299, 8.917], [7.7, 10.975, 1.655], [10.718, 5.099, 8.013], [14.411, 3.692, 2.342], [8.204, 13.266, 1.759], [10.056, 3.835, 9.827], [6.323, 5.607, 2.249], [1.921, 0.847, 9.52], [9.388, 10.222, 0.191], [3.462, 2.659, 1.679], [3.089, 8.479, 11.082], [12.866, 10.771, 3.392], [5.333, 6.847, 8.871], [2.781, 11.556, 9.0], [8.466, 9.986, 8.083], [11.686, 9.636, 5.153], [2.944, 13.789, 8.346], [9.843, 11.327, 10.858], [2.251, 0.161, 13.614], [2.014, 8.11, 7.343], [11.238, 3.768, 14.263], [14.613, 12.236, 14.05], [2.837, 10.317, 6.994], [12.519, 11.466, 13.252], [11.779, 12.662, 2.496], [9.798, 13.532, 3.486], [11.099, 11.841, 0.375], [4.491, 12.864, 1.807], [0.339, 8.214, 5.658], [2.553, 1.615, 11.671], [0.497, 11.219, 3.546], [2.002, 11.826, 5.281], [6.192, 14.491, 1.946], [13.601, 4.423, 5.811], [6.839, 3.248, 7.835], [13.682, 6.514, 4.682], [5.0, 1.959, 8.615], [9.457, 10.423, 5.803], [2.547, 14.036, 1.195], [0.615, 12.662, 1.591], [11.974, 3.554, 11.186], [6.201, 9.082, 8.567], [1.556, 11.418, 12.612], [8.314, 4.96, 10.911], [14.04, 3.132, 10.087], [8.468, 6.748, 14.12], [8.967, 4.491, 14.421]], "Te": [[2.68, 2.706, 7.935], [0.598, 11.745, 10.279], [7.461, 3.434, 12.715], [8.763, 6.597, 7.495], [14.656, 4.877, 8.168], [8.205, 3.957, 2.012], [12.572, 9.216, 12.325], [5.36, 10.707, 0.736], [2.84, 0.817, 3.275], [10.206, 7.903, 0.763], [1.146, 3.759, 11.71], [6.42, 3.757, 5.369], [8.132, 12.266, 9.231], [6.629, 0.454, 4.335], [2.17, 9.05, 13.329], [14.52, 14.599, 13.176], [11.337, 1.721, 12.791], [8.806, 1.848, 8.764], [1.261, 3.041, 0.421], [1.042, 8.055, 9.688], [3.937, 4.877, 2.756], [4.307, 12.292, 4.276], [9.565, 13.914, 14.498], [3.738, 6.314, 6.945], [5.024, 1.793, 11.154], [11.64, 13.01, 11.34], [8.216, 10.644, 12.693], [5.374, 1.61, 0.3], [3.61, 12.892, 12.73], [13.647, 14.362, 2.419], [12.537, 6.668, 8.789], [6.903, 6.498, 4.554], [5.314, 10.066, 6.435], [7.944, 9.657, 3.854], [11.957, 3.123, 1.917], [13.618, 9.933, 6.835], [0.227, 2.672, 4.622], [1.705, 8.963, 3.612], [5.275, 14.378, 7.617], [11.266, 7.202, 4.596], [1.162, 13.833, 6.542], [6.086, 7.068, 0.208], [4.737, 10.436, 10.39], [14.118, 0.81, 9.206], [9.592, 12.916, 5.93], [4.552, 6.477, 11.247], [13.132, 9.573, 1.233], [0.04, 6.163, 2.41], [8.697, 7.323, 11.678], [9.272, 1.247, 3.943], [12.401, 5.477, 12.799], [11.319, 3.494, 6.171], [10.629, 9.449, 9.356]]}}, "structure_relaxed_by_dft": {"cubic_cell_side_angstrom": 14.739, "positions_angstrom": {"Si": [[7.136, 5.344, 8.919], [7.682, 11.011, 1.66], [10.771, 5.087, 8.026], [14.517, 3.741, 2.392], [8.186, 13.292, 1.777], [10.046, 3.855, 9.818], [6.368, 5.556, 2.274], [1.915, 0.792, 9.573], [9.355, 10.277, 0.184], [3.501, 2.615, 1.721], [3.113, 8.466, 11.063], [12.811, 10.785, 3.361], [5.336, 6.854, 8.819], [2.793, 11.548, 8.99], [8.544, 9.9, 8.136], [11.68, 9.62, 5.126], [2.972, 13.788, 8.393], [9.802, 11.339, 10.916], [2.299, 0.141, 13.68], [2.033, 8.137, 7.306], [11.31, 3.929, 14.309], [14.625, 12.251, 14.062], [2.824, 10.334, 6.969], [12.51, 11.524, 13.307], [11.762, 12.674, 2.462], [9.807, 13.511, 3.486], [11.049, 11.893, 0.355], [4.473, 12.847, 1.83], [0.335, 8.268, 5.655], [2.516, 1.602, 11.716], [0.411, 11.268, 3.537], [1.972, 11.811, 5.255], [6.162, 14.489, 1.979], [13.673, 4.424, 5.831], [6.861, 3.291, 7.873], [13.763, 6.52, 4.725], [5.009, 2.027, 8.67], [9.462, 10.361, 5.801], [2.522, 14.021, 1.227], [0.577, 12.679, 1.575], [11.966, 3.547, 11.138], [6.184, 9.086, 8.523], [1.545, 11.441, 12.603], [8.346, 5.022, 10.915], [14.021, 3.094, 10.042], [8.387, 6.772, 14.169], [9.016, 4.539, 14.44]], "Te": [[2.674, 2.632, 7.936], [0.587, 11.706, 10.26], [7.672, 3.368, 12.684], [8.837, 6.605, 7.486], [14.736, 4.854, 8.173], [8.17, 3.823, 1.939], [12.69, 9.315, 12.251], [5.331, 10.665, 0.804], [2.823, 0.785, 3.3], [10.165, 7.953, 0.73], [1.016, 3.691, 11.758], [6.425, 3.746, 5.429], [8.135, 12.219, 9.21], [6.658, 0.433, 4.359], [2.138, 9.043, 13.288], [14.604, 14.609, 13.14], [11.528, 1.829, 12.927], [8.837, 1.869, 8.755], [1.318, 3.066, 0.45], [1.073, 8.049, 9.658], [4.044, 4.752, 2.923], [4.282, 12.373, 4.31], [9.554, 13.996, 14.544], [3.762, 6.339, 6.856], [4.967, 2.052, 11.202], [11.61, 13.024, 11.351], [8.13, 10.73, 12.731], [5.324, 1.538, 0.264], [3.623, 12.912, 12.688], [13.593, 14.415, 2.293], [12.58, 6.668, 8.8], [7.051, 6.506, 4.533], [5.304, 10.134, 6.419], [7.745, 9.767, 3.913], [12.027, 3.442, 1.978], [13.588, 9.948, 6.829], [0.26, 2.634, 4.649], [1.705, 9.048, 3.585], [5.353, 14.391, 7.834], [11.335, 7.179, 4.564], [1.204, 13.832, 6.55], [5.981, 6.96, 0.231], [4.756, 10.42, 10.373], [14.138, 0.768, 9.178], [9.668, 12.864, 5.936], [4.5, 6.4, 11.162], [13.095, 9.577, 1.197], [0.258, 6.188, 2.548], [8.572, 7.392, 11.734], [9.326, 1.202, 3.97], [12.257, 5.588, 12.626], [11.418, 3.44, 6.234], [10.697, 9.406, 9.528]]}}, "run_times": ["melt and quench on a learned NEP in LAMMPS, and an anneal on PET-MAD-S 1.6, 6 runs (100 atoms): 819 to 846 s each on 4 vCPUs (AMD EPYC).", "r²SCAN+rVV10 relaxation in VASP, 6 runs (100 atoms): 345 to 950 s each on 16 vCPUs (AMD EPYC, Intel Xeon).", "r²SCAN response to a field in VASP, 4 runs (100 atoms): 1,319 to 2,575 s each on 16 vCPUs (AMD EPYC).", "r²SCAN+rVV10 force constants in VASP, 4 runs (100 atoms): 460 to 742 s each on 16 vCPUs (AMD EPYC).", "r²SCAN+rVV10 elastic constants in VASP, 6 runs (100 atoms): 591 to 1,138 s each on 16 vCPUs (AMD EPYC).", "HSE06 levels in VASP, 4 runs (100 atoms): 125 to 269 s each on 16 vCPUs (AMD EPYC, Intel Xeon).", "r²SCAN optical spectrum in VASP, 4 runs (100 atoms): 526 to 951 s each on 16 vCPUs (AMD EPYC, Intel Xeon)."]}